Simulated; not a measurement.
{"material": "amorphous SiO₂/largely crystalline HfO₂ with an oxide layer of 50% Lu and 50% Nb, at 3.6×10¹⁴ cations/cm²", "family": "thinner and thicker dipole layers between amorphous silica and largely crystalline hafnia", "design": {"dopant": "Lu", "codopant": "Nb", "share": 50, "cations": 4}, "added_cations_1e14_per_cm2": {"Lu": 1.81, "Nb": 1.81}, "method": "Learned potentials made this structure. NEP89 quenched the two films, and PET-MAD relaxed them, and then, with every mass set to 25 u, melted the middle of the stack at 5000 K, held it at 3200 K for 4.5 ps, cooled it to 1400 K in 9 ps and then to 100 K, and relaxed it. r²SCAN at 500 eV (PAW, Γ point, dipole correction) then relaxed it for up to 12 steps, towards 0.12 eV/Å. Atoms tagged 0 stayed where the potentials put them, and those tagged 2 moved as one body. The undoped stacks' and crystalline oxides' values were calculated beforehand in the DFT code, with the same PAW files. A threshold shift is the vacuum step of a blank, which is the same stack with a layer of HfO₂, less this stack's. The blank's layer has as many cations as this one. What HSE06 adds to the blank is taken from a blank with eight. No cell was tested for whether bonds still join the silica to the hafnia.", "check_against_measurements": "At this dose the method failed its check. With La, Al and Y, mean shifts from the blank were 0.165 V off, where predicting no shift gives 0.166, though the three came out in the measured order. From the stack with no layer, which wasn't the check's zero, they were 0.05 V off. The measured values were interpolated or scaled from other doses, and the other elements and quantities are unchecked at this one. No measured shift was compared for Lu. No measured shift was compared for Nb.", "limits": "There is no silicon channel, gate metal or fixed charge, and the layer was put at the interface by hand. The potentials have no explicit long-range electrostatics. PET-MAD's energies favour large dipoles more than r²SCAN's do, so it probably exaggerates differences between layers. The slab's free faces can set its gap. The melt's height is fixed by an assumed volume for each oxide, which the added thickness mostly repeats.", "note": "This is one small glass. Its step scatters from glass to glass by 0.6 to 1.2 V, depending on the layer, so only the mean of many is a prediction. A state's shares are as the DFT code divides it among the atoms, and another division would give other shares.", "zero_of_the_shifts": "The blank only adds HfO₂ to HfO₂, which should shift nothing, yet its vacuum step lies 0.21 ± 0.05 V from that of the stack with no layer, for an unknown cause. So the zero of these shifts is unsure by about that much, and those from the blank were mostly more negative than the measured ones. This layer's mean shift is negative from the blank and positive from the stack with no layer, so the calculation doesn't show which way it moves a threshold.", "threshold_shift_of_all_cells_V": {"mean": -0.045, "standard_error": 0.076, "cells": 127, "mean_from_the_stack_with_no_layer": 0.175}, "r2SCAN": {"vacuum_step_hafnia_less_silica_eV": -0.34, "slab_gap_eV": 2.521, "highest_filled_state_shares": {"O": 0.94, "Si": 0.0, "Hf": 0.06, "Nb": 0.0, "Lu": 0.0}, "lowest_empty_state_shares": {"O": 0.34, "Si": 0.04, "Hf": 0.0, "Nb": 0.62, "Lu": 0.0}, "threshold_shift_V": -0.337, "largest_force_left_eV_per_angstrom": 0.118, "dopants": {"Lu": {"effective_coordination_number": 4.53, "oxygen_bond_angstrom": 2.155, "share_of_its_oxygens_on_Si": 0.5, "share_of_its_oxygens_on_Hf": 0.5}, "Nb": {"effective_coordination_number": 4.14, "oxygen_bond_angstrom": 1.87, "share_of_its_oxygens_on_Si": 0.78, "share_of_its_oxygens_on_Hf": 0.11}}, "Si_O_Si_bridges": 42, "oxygens_on_one_Si": 12, "O_O_bonds": 0}, "structure_from_the_learned_potentials": {"cell_angstrom": [10.5, 10.5, 28.0], "elements": "O Si O Si O O O O O O Si O Si O O O O Si O Si O O O Si O O Si O O O O Si Si Si O O Si O Si O O O O O O O Si Si Si O Si O Si Si O Si O O O O Si O Si Si O O O O O O Si O O Hf O O O O O O O Hf O O Hf O O Hf Hf Hf Hf O O O O O Hf O O O O O Hf O Hf Hf Hf O Hf O Hf Hf O O O Hf O Hf Hf O O O O Hf O O O O O O Hf O O Hf O O Hf O O Hf Hf O O O O O O Nb O Lu O O Nb O O Lu", "tags": "100011000101101101011011100110011111000111001110001001111000010000000100112112122211122211122211212112212121122112112112212212222112221121122211111111111111", "positions_angstrom": [[0.996, 3.854, 9.698], [8.499, 0.38, 6.528], [6.005, 5.307, 8.121], [9.253, 5.872, 7.063], [3.843, 2.75, 12.347], [7.053, 3.668, 9.88], [2.183, 1.842, 8.309], [8.112, 10.235, 7.971], [0.698, 2.908, 6.389], [6.264, 9.107, 9.617], [9.8, 2.844, 7.236], [8.689, 6.803, 10.94], [0.988, 2.264, 9.372], [5.594, 0.103, 7.502], [2.448, 4.891, 11.542], [8.938, 2.382, 11.092], [1.512, 9.627, 7.978], [5.859, 8.809, 11.173], [10.091, 1.973, 8.572], [9.754, 7.168, 9.755], [4.451, 4.042, 10.003], [7.318, 10.379, 5.516], [6.831, 1.088, 9.821], [3.888, 4.166, 11.523], [6.857, 9.295, 12.312], [7.854, 5.862, 6.231], [1.434, 7.113, 6.214], [9.617, 0.012, 11.848], [2.815, 8.175, 9.912], [1.994, 0.681, 5.949], [9.397, 4.352, 7.602], [0.044, 9.259, 11.536], [10.102, 1.55, 11.829], [0.989, 4.955, 10.869], [10.092, 8.185, 12.746], [4.363, 9.438, 11.516], [5.011, 2.874, 6.313], [5.503, 6.865, 6.013], [4.252, 7.87, 6.021], [5.726, 7.163, 11.326], [1.603, 9.608, 11.674], [0.924, 1.617, 10.854], [9.069, 6.907, 8.327], [4.816, 9.271, 5.305], [10.164, 8.694, 10.069], [2.823, 7.558, 12.608], [5.783, 6.336, 12.718], [2.5, 8.381, 8.369], [2.096, 2.129, 6.705], [8.59, 2.023, 6.506], [2.931, 8.658, 11.462], [5.71, 4.23, 5.732], [5.738, 3.947, 8.997], [9.992, 8.379, 14.506], [6.656, 2.528, 12.19], [7.362, 2.323, 10.737], [0.999, 8.666, 15.024], [1.685, 7.072, 7.834], [0.053, 6.23, 6.095], [9.991, 10.393, 6.222], [1.025, 9.971, 6.448], [4.924, 4.974, 12.492], [6.66, 10.376, 8.684], [6.28, 5.552, 6.52], [3.852, 8.416, 7.488], [5.303, 1.534, 5.431], [3.381, 3.003, 6.279], [5.571, 2.79, 7.858], [1.128, 8.597, 5.619], [10.366, 4.932, 12.125], [5.718, 0.02, 5.879], [2.946, 6.941, 5.528], [10.457, 3.008, 16.208], [8.33, 9.385, 17.274], [6.445, 9.146, 20.875], [2.863, 8.038, 16.93], [1.228, 7.776, 18.775], [6.442, 3.9, 20.876], [1.176, 2.56, 18.736], [8.195, 3.574, 22.687], [8.195, 8.825, 22.688], [4.693, 5.014, 21.17], [4.273, 9.273, 15.137], [1.115, 10.456, 18.99], [9.997, 1.362, 18.665], [9.944, 9.148, 20.872], [1.201, 1.131, 22.635], [8.193, 10.263, 21.162], [1.286, 4.04, 17.368], [3.076, 1.449, 18.505], [8.383, 4.036, 17.007], [9.947, 1.173, 20.681], [4.695, 1.131, 22.634], [2.941, 3.901, 20.877], [0.582, 6.315, 10.117], [5.54, 0.896, 14.147], [4.695, 10.262, 21.163], [4.44, 10.384, 18.966], [1.192, 3.572, 22.695], [8.808, 9.444, 14.904], [9.964, 8.177, 17.083], [6.444, 6.424, 20.685], [2.943, 7.678, 22.266], [6.486, 9.568, 16.544], [2.943, 2.425, 22.262], [9.582, 1.633, 15.197], [9.944, 2.427, 22.263], [2.913, 5.381, 16.928], [1.231, 9.244, 17.316], [1.19, 8.825, 22.689], [1.194, 5.012, 21.169], [9.912, 6.683, 18.552], [7.912, 7.692, 18.31], [2.946, 1.178, 20.675], [8.482, 10.401, 18.949], [2.982, 6.659, 18.533], [4.69, 3.572, 22.69], [6.444, 6.312, 18.612], [4.521, 9.391, 17.215], [9.947, 3.897, 20.876], [8.187, 1.135, 22.632], [1.245, 5.293, 19.009], [1.2, 6.384, 22.639], [1.193, 10.264, 21.161], [8.262, 5.288, 19.018], [2.948, 6.428, 20.682], [2.942, 9.152, 20.88], [9.944, 6.423, 20.685], [8.196, 6.383, 22.64], [10.002, 5.316, 17.068], [4.552, 3.953, 17.085], [6.442, 1.174, 20.676], [4.695, 8.821, 22.688], [6.445, 7.675, 22.267], [2.797, 0.11, 17.004], [8.602, 2.693, 18.316], [9.944, 7.68, 22.264], [4.613, 5.225, 18.964], [4.918, 7.654, 18.252], [6.442, 2.426, 22.26], [8.196, 5.013, 21.167], [4.694, 6.381, 22.644], [9.997, 0.337, 16.806], [4.767, 2.509, 18.33], [9.43, 6.814, 14.502], [10.314, 1.937, 13.375], [7.341, 5.738, 12.978], [9.099, 6.235, 12.686], [5.076, 3.556, 15.113], [3.129, 7.694, 14.663], [6.519, 4.939, 17.068], [2.817, 2.862, 16.838], [5.333, 2.549, 13.575], [7.982, 2.665, 15.473], [5.353, 7.181, 14.015], [6.219, 9.342, 14.319]]}, "structure_after_r2SCAN": {"cell_angstrom": [10.5, 10.5, 28.0], "elements": "O Si O Si O O O O O O Si O Si O O O O Si O Si O O O Si O O Si O O O O Si Si Si O O Si O Si O O O O O O O Si Si Si O Si O Si Si O Si O O O O Si O Si Si O O O O O O Si O O Hf O O O O O O O Hf O O Hf O O Hf Hf Hf Hf O O O O O Hf O O O O O Hf O Hf Hf Hf O Hf O Hf Hf O O O Hf O Hf Hf O O O O Hf O O O O O O Hf O O Hf O O Hf O O Hf Hf O O O O O O Nb O Lu O O Nb O O Lu", "tags": "100011000101101101011011100110011111000111001110001001111000010000000100112112122211122211122211212112212121122112112112212212222112221121122211111111111111", "positions_angstrom": [[1.001, 3.801, 9.678], [8.499, 0.38, 6.528], [6.005, 5.307, 8.121], [9.253, 5.872, 7.063], [3.797, 2.558, 12.123], [7.034, 3.641, 9.904], [2.183, 1.842, 8.309], [8.112, 10.235, 7.971], [0.698, 2.908, 6.389], [6.276, 9.049, 9.547], [9.8, 2.844, 7.236], [8.688, 6.755, 10.867], [0.991, 2.219, 9.364], [5.594, 0.103, 7.502], [2.424, 4.785, 11.547], [8.964, 2.257, 11.019], [1.512, 9.627, 7.978], [5.923, 8.588, 11.072], [10.091, 1.973, 8.572], [9.795, 7.143, 9.741], [4.401, 4.032, 9.914], [7.318, 10.379, 5.516], [6.797, 1.06, 9.815], [3.842, 4.033, 11.435], [6.999, 8.943, 12.191], [7.854, 5.862, 6.231], [1.434, 7.113, 6.214], [9.69, -0.099, 11.882], [2.84, 8.166, 9.893], [1.994, 0.681, 5.949], [9.397, 4.352, 7.602], [0.126, 9.15, 11.566], [10.133, 1.453, 11.79], [0.984, 4.893, 10.848], [10.164, 8.004, 12.691], [4.468, 9.253, 11.532], [5.011, 2.874, 6.313], [5.503, 6.865, 6.013], [4.252, 7.87, 6.021], [5.716, 6.942, 11.152], [1.684, 9.517, 11.74], [0.947, 1.513, 10.809], [9.069, 6.907, 8.327], [4.816, 9.271, 5.305], [10.263, 8.648, 10.066], [2.863, 7.356, 12.491], [5.804, 6.118, 12.554], [2.5, 8.381, 8.369], [2.096, 2.129, 6.705], [8.59, 2.023, 6.506], [2.991, 8.552, 11.462], [5.71, 4.23, 5.732], [5.738, 3.947, 8.997], [10.057, 8.154, 14.482], [6.715, 2.411, 12.181], [7.384, 2.274, 10.715], [1.107, 8.413, 14.862], [1.685, 7.072, 7.834], [0.053, 6.23, 6.095], [9.991, 10.393, 6.222], [1.025, 9.971, 6.448], [4.902, 4.779, 12.413], [6.66, 10.376, 8.684], [6.28, 5.552, 6.52], [3.852, 8.416, 7.488], [5.303, 1.534, 5.431], [3.381, 3.003, 6.279], [5.571, 2.79, 7.858], [1.128, 8.597, 5.619], [10.35, 4.814, 12.071], [5.718, 0.02, 5.879], [2.946, 6.941, 5.528], [10.42, 2.505, 16.186], [8.386, 9.039, 17.085], [6.519, 8.762, 20.62], [2.932, 7.707, 16.761], [1.225, 7.408, 18.504], [6.516, 3.515, 20.621], [1.262, 2.229, 18.548], [8.269, 3.189, 22.432], [8.269, 8.44, 22.433], [4.767, 4.629, 20.915], [4.281, 8.97, 14.963], [1.201, 10.112, 18.772], [10.084, 1.049, 18.428], [10.018, 8.763, 20.617], [1.275, 0.746, 22.38], [8.267, 9.878, 20.907], [1.332, 3.661, 17.13], [3.127, 1.096, 18.283], [8.429, 3.589, 16.868], [10.021, 0.788, 20.426], [4.769, 0.746, 22.379], [3.015, 3.516, 20.622], [0.603, 6.254, 10.09], [5.421, 0.607, 13.885], [4.769, 9.877, 20.908], [4.509, 10.029, 18.737], [1.266, 3.187, 22.44], [8.936, 9.348, 14.72], [10.001, 7.811, 16.708], [6.518, 6.039, 20.43], [3.017, 7.293, 22.011], [6.554, 9.228, 16.32], [3.017, 2.04, 22.007], [9.575, 1.181, 15.012], [10.018, 2.042, 22.008], [2.958, 5.046, 16.66], [1.283, 8.928, 17.106], [1.263, 8.44, 22.434], [1.268, 4.627, 20.914], [9.953, 6.306, 18.272], [8.005, 7.322, 18.075], [3.02, 0.793, 20.42], [8.567, 10.033, 18.727], [3.017, 6.289, 18.294], [4.764, 3.187, 22.435], [6.515, 5.944, 18.365], [4.593, 9.04, 17.03], [10.021, 3.512, 20.621], [8.261, 0.75, 22.377], [1.324, 4.929, 18.744], [1.274, 5.999, 22.384], [1.267, 9.879, 20.906], [8.335, 4.916, 18.757], [3.022, 6.043, 20.427], [3.016, 8.767, 20.625], [10.017, 6.038, 20.43], [8.27, 5.998, 22.385], [10.046, 4.916, 16.809], [4.604, 3.612, 16.907], [6.516, 0.789, 20.421], [4.769, 8.436, 22.433], [6.519, 7.29, 22.012], [2.859, -0.238, 16.788], [8.59, 2.308, 18.238], [10.018, 7.295, 22.009], [4.67, 4.867, 18.709], [5.01, 7.279, 17.996], [6.516, 2.041, 22.005], [8.27, 4.628, 20.912], [4.768, 5.996, 22.389], [10.105, -0.064, 16.657], [4.82, 2.152, 18.121], [9.358, 6.65, 14.408], [10.352, 1.886, 13.312], [7.345, 5.509, 12.792], [9.074, 6.117, 12.582], [5.092, 3.268, 14.914], [3.2, 7.33, 14.546], [6.582, 4.544, 16.848], [2.873, 2.509, 16.609], [5.251, 2.287, 13.386], [7.984, 2.165, 15.369], [5.414, 6.954, 13.861], [6.197, 9.123, 14.15]]}, "run_times": ["melt and quench of 2 cells with the learned potential PET-MAD, 64 runs (156 atoms): 2,317 to 8,830 s each on 4 vCPUs (AMD EPYC, Intel Xeon).", "r²SCAN relaxation, 128 runs (156 atoms): 82 to 700 s each on 16 vCPUs (AMD EPYC, Intel Xeon).", "HSE06 single point, 4 runs (156 atoms): 394 to 645 s each on 16 vCPUs (AMD EPYC, Intel Xeon)."]}